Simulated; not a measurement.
{"formula": "V3CrFe2", "space_group": "Cmmm", "property": "plasma frequency and Fermi velocity", "method": {"name": "r²SCAN", "program": "The DFT code and BoltzTraP2 26.3.1", "known_error": "In our tests on 28 metals, its plasma frequencies missed the measured ones by 13% in the median and were mostly too high, most of all in the magnets Fe and FeSn, at 1.7 and 2.6 times the measured."}, "notes": ["BoltzTraP2 interpolated the bands from 4232 irreducible k-points. The sums over the Fermi surface are at 300 K, without spin–orbit coupling. The plasma frequency is Drude's, unscreened. All electrons are taken to have one mean free path λ, which isn't calculated. Correlations that make electrons heavier are left out.", "These are the figures of the magnetic order that is given, and can change much with that order.", "The remaining notes are on the crystal's structure and ground state.", "r²SCAN puts the magnetic metals Cr, Fe and Co too low in energy beside many of their compounds, so one that has been made can seem unstable, most of all where that element is among its competing phases.", "r²SCAN can give a metal moments that are too large, or that the real one lacks, and can choose the wrong order.", "r²SCAN's large moments on V made several metals' volumes over 5% too large in our tests."], "structure": {"cell": {"a": 4.173, "b": 12.503, "c": 5.872}, "sites": [["V", "4k", 0, 0, 0.2513], ["V", "8n", 0, 0.3338, 0.2509], ["Cr", "4i", 0, 0.1662, 0], ["Fe", "2b", 0.5, 0, 0], ["Fe", "2c", 0.5, 0, 0.5], ["Fe", "4j", 0, 0.1661, 0.5]], "relaxed_in": "r²SCAN", "starting_structure": "a calculated one from the Alexandria database"}, "values": {"plasma_frequency_eV": 3.58, "rms_fermi_velocity_1e5_m_per_s": 2.87, "resistivity_times_mean_free_path_1e-16_ohm_m2": 12.3, "lowest_plasma_frequency_eV": 3.43, "highest_plasma_frequency_eV": 3.78, "resistivity_times_mean_free_path_along_best_axis_1e-16_ohm_m2": 11.7, "resistivity_times_mean_free_path_along_worst_axis_1e-16_ohm_m2": 13.3, "spin_polarisation_of_current_percent": 17}, "ground_state": {"method": "r²SCAN", "program": "dft", "energy_above_hull_meV_per_atom": 11, "magnetic_order": "ferrimagnetic"}, "notes_on_the_results": {"notes": ["The plasma frequency is 3.78 eV along a, 3.53 along b and 3.43 along c, with a root mean square of 3.58.", "The resistivity times λ is 11.7 × 10⁻¹⁶ Ω m² along a, 12.1 along c and 13.3 along b, with a harmonic mean of 12.3.", "The mean plasma frequency is 2.74 eV for the majority spin and 2.30 eV for the minority spin, which add in squares. In these sums the two spins have 0.46 and 0.30 states per eV and atom, with root-mean-square velocities of 2.83 and 2.93 × 10⁵ m/s. With one relaxation time, the current's spin polarisation is 17%, in favour of the majority spin."]}, "run_times": {"this_property": ["r²SCAN single point with band energies, 21 runs (12 atoms, 560 k-points, spin-polarised): from 29 s (bands at 302 k-points) to 48 s (bands at 320 k-points) on 16 vCPUs (AMD EPYC), summing to 13 min.", "BoltzTraP2, band interpolation and Boltzmann transport, 4 runs (12 atoms, 19 bands): from 9 s (228 irreducible k-points) to 25 s (1,576 irreducible k-points) on 4 vCPUs (AMD EPYC), summing to 54 s.", "BoltzTraP2, band interpolation and Boltzmann transport (12 atoms, 19 bands, 4,232 irreducible k-points): 54 s on 32 vCPUs (AMD EPYC).", "Together these used 4.0 vCPU-hours."]}}